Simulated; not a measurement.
{"formula": "Ru2Pt3", "space_group": "R-3m", "property": "orbital make-up of the electronic states", "method": {"name": "r²SCAN, with Löwdin's projections of the states", "program": "our DFT code", "known_error": "In our tests on 61 crystals, our DFT code and VASP agreed within 0.05 eV on a centre and 1 point on a share nine times in ten, but another choice of orbitals often changes a share by 10 to 60% of itself, and typically moves a centre by 0.1 eV, or by 0.3 for an early metal's d and 0.7 for a metal's p."}, "notes": ["Our DFT code projects the states on free atoms' orbitals, made orthogonal by Löwdin's method, and our own script averages over energy, so counts and shares are approximate.", "A shell's centre is the mean energy of the middle 80% of its filled states, over all its element's atoms, and its marks are the means around their 10% and 90% points. Its count includes its share of the bonds, so a formally empty shell has one too.", "Energies are from the Fermi level, and states are counted down to −12 eV. A shell may have gaps between its marks, so its centre is a mean and needn't be a level. Weight in a distant band can pull a mark far out, and the centre too.", "Densities of states are of both spins, and are converged to about 5%, except beside narrow peaks and in dips. Those at the Fermi level are averaged over about 0.1 eV, so beside a steep edge they take in its tail.", "The rest of the states lies in shells that aren't named, such as most elements' outer s, or in no orbital, as between the atoms. Most metals' empty p shells aren't projected on, so their neighbours' counts and shares take in part of that weight.", "These states are calculated without spin–orbit coupling, which would split Pt 5d."], "values": {"filled_shells": {"Ru 4d": {"electrons_per_atom": 7.1, "centre_eV": -3.18, "lower_mark_eV": -5.7, "upper_mark_eV": -0.7}, "Pt 5d": {"electrons_per_atom": 8.9, "centre_eV": -3.61, "lower_mark_eV": -6.3, "upper_mark_eV": -0.8}}, "states_at_the_fermi_level_per_eV_per_atom": 1.01, "mean_states_per_eV_per_atom_in_ranges_from_the_fermi_level": {"−1.5 to 0 eV": 1.1, "−0.3 to 0 eV": 1.06, "0 to 0.3 eV": 0.94, "0 to 1.5 eV": 0.92}, "shares_at_the_fermi_level_percent": {"Pt 5d": 56, "Ru 4d": 38, "the rest": 7}, "states_at_the_fermi_level_per_eV_per_atom_of_its_element": {"Ru 4d": 0.95, "Pt 5d": 0.93}}, "structure": {"cell": {"a": 2.724, "c": 34.09}, "sites": [["Ru", "6c", 0, 0, 0.1966], ["Pt", "3a", 0, 0, 0], ["Pt", "6c", 0, 0, 0.4034]], "relaxed_in": "r²SCAN", "starting_structure": "a calculated one from the Alexandria database"}, "ground_state": {"method": "r²SCAN", "program": "our DFT code", "energy_above_hull_meV_per_atom": 18, "magnetic_order": "none"}, "notes_on_the_results": {"notes": ["Within 1.5 eV of the Fermi level the density of states, per eV and atom and averaged over about 0.1 eV, is highest (1.42) at the lower end of that range. Within 1.5 eV of the Fermi level it is lowest (0.78) at the upper end of that range."]}, "run_times": {"this_property": ["Our DFT code, r²SCAN single point with density of states (5 atoms, 15×15×15 k-mesh, 28×28×28 k-mesh for the density of states): 29 s on 16 vCPUs (AMD EPYC)."]}}